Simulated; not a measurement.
{"formula": "HgCr2S4", "space_group": "Fd-3m", "property": "the optical frequencies, with the atoms that move in each", "method": {"name": "lattice dynamics at Γ, starting from the crystal as relaxed in optB86b-vdW", "program": "VASP 6.6.1", "run_in": "optB86b-vdW", "as_run": ["VASP calculated the vibrations at Γ from displacements in optB86b-vdW, for the relaxed crystal, in its magnetic order."], "in_general": "The harmonic frequencies at the zone centre of the primitive cell are calculated in the ground state's own method and magnetic order, for a metal or an insulator. They leave out the longitudinal shift, anharmonicity and the rest of the zone, so they can't show that a crystal is stable. Against 15 or more crystals' measurements, r²SCAN's and HSE06's highest frequency was typically 2 or 3% off, more if soft. Our DFT code gives the force constants, or VASP the forces on displaced atoms, from which our own scripts take them. The scripts impose the crystal's symmetry and the acoustic sum rule, and find the modes.", "caveats": ["The ground state's runs didn't search the filling of the open d or f shell, so a state of lower energy, perhaps with a gap, may have been missed."]}, "notes": ["VASP calculated the vibrations at Γ from displacements in optB86b-vdW, for the relaxed crystal, in its magnetic order."], "values": {"lowest_optical_vibration_at_Γ_in_cm⁻¹": 63, "highest_vibration_at_Γ_without_the_longitudinal_shift_in_cm⁻¹": 371}, "structure": {"origin_choice": 2, "cell": {"a": 10.261}, "sites": [["Hg", "8a", 0.125, 0.125, 0.125], ["Cr", "16d", 0.5, 0.5, 0.5], ["S", "32e", 0.2665, 0.2665, 0.2665]], "relaxed_in": "optB86b-vdW", "starting_structure": "a calculated one from the Materials Project"}, "notes_on_the_results": {"notes": ["Optical vibrations at Γ in cm⁻¹, each with the element that has the largest share of its kinetic energy: 63 (×3, 97% Hg), 71 (×3, 47% Hg), 123 (×3, 56% Cr), 197 (×2, 75% Cr), 227 (×3, 64% Cr), 230 (×3, 100% S), 247 (×2, 100% S), 262 (×3, 99% S), 289 (×3, 56% S), 290 (×2, 75% S), 296 (84% Cr), 314 (×3, 53% Cr), 325 (×3, 98% S), 348 (×3, 66% S), 367 (84% S), 371 (100% S).", "Each element's frequency in cm⁻¹, if one of its atoms moved in every primitive cell, all in step, with the other atoms held, as a root mean square over sites and directions: Hg 81, Cr 244 and S 273. The root mean square of all the frequencies at Γ, with the three acoustic ones as zero, is 246 cm⁻¹."]}, "run_times": {"this_calculation": ["VASP, optB86b-vdW forces in one displaced cell for Γ phonons, 4 runs (14 atoms, 7×7×7 k-mesh, spin-polarised): 19 to 24 min each on 16 vCPUs, summing to 86 min."]}}